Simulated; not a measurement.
{"formula": "Y3CuGeSe7", "space_group": "P6_3", "property": "point defect", "of": {"defect": "Y on Cu's site"}, "method": {"name": "HSE06 supercell at one k-point, with the atoms held where r²SCAN left them after a search in PBEsol, and corrected for its size", "program": "VASP 6.6.1, with our DFT code for the band gap and the permittivities, and pydefect 0.10.1 for the correction"}, "notes": ["Charges from +2 to 0 were calculated, in a supercell of 48 atoms whose images lie 10.3 Å apart. There, at one mean-value k-point, away from Γ, VASP relaxed ten defect structures with PBEsol, and then, with r²SCAN, the best at each charge that the defect held. A relaxation stops, often at its first step in the second functional, once it is predicted to gain under 4 meV more in the first or 8 meV in the second, and that gain is counted. One that runs out of steps may have up to 50 meV left. The size correction (after Kumagai and Oba) uses a static permittivity of 16.2 to 16.9 by axis.", "Only the nearest neighbours are listed, so longer bonds may be left out.", "The remaining notes are on the crystal's structure and ground state.", "r²SCAN puts Cu's and Ag's filled d levels too high, so such a compound's gap is typically 0.6 to 1.1 eV too narrow, and can close."], "caution": "Some of these results are doubtful; see the notes after them.", "values": {"host_band_gap_eV": 2.06, "stable_charges": null, "transition_levels": [{"charges": "+2/0", "above_valence_band_eV": null, "below_conduction_band_eV": null}]}, "structure": {"cell": {"a": 10.267, "c": 6.18}, "sites": [["Y", "6c", 0.1406, 0.3573, 0], ["Cu", "2a", 0, 0, 0.4282], ["Ge", "2b", "1/3", "2/3", 0.5832], ["Se", "2b", "1/3", "2/3", 0.2038], ["Se", "6c", 0.0938, 0.5724, 0.7456], ["Se", "6c", 0.1064, 0.2615, 0.4491]], "relaxed_in": "r²SCAN", "starting_structure": "a calculated one from the Materials Project"}, "ground_state": {"method": "r²SCAN", "program": "our DFT code", "energy_above_hull_meV_per_atom": 9, "magnetic_order": "none"}, "notes_on_the_results": {"notes": ["VASP then ran HSE06 on two of the defect's structures and on the perfect cell, with the atoms held. Those are the states that were stable in r²SCAN or might become so, and the hybrid hasn't tested any other charge. The valence-band top is the perfect cell's highest level, moved by r²SCAN's step from its k-point to the true top, and the gap of 2.1 eV is HSE06's by our DFT code.", "A carrier is widely spread in the hybrid. In so small a cell its exchange with itself and the size correction then make its level too deep, so that isn't settled.", "As the Fermi level rises through the gap, the defect's charge seems to go from +2 to 0. (+2/0) isn't settled, and came out 1.79 eV above the valence-band top and 0.27 eV below the conduction-band bottom. It takes more than one electron at once (negative U), and there the charge +1 lies 0.17 eV higher by a hydrogen-like estimate. No negative state was found to be stable in the gap.", "Counting from the valence-band top, the study from r²SCAN's energies, in the same gap, has (+2/0) at 1.87 eV.", "At a charge of +2, it has 6 Se at 2.71 to 2.90 Å and 1 Cu at 2.82 Å, where Cu had 3 Se at 2.34 Å, and lies 1.2 Å off the site, and one Cu atom has moved 0.9 Å away from the defect's site. At a charge of 0, it has 6 Se at 2.72 to 2.88 Å and 1 Cu at 2.82 Å, where Cu had 3 Se at 2.34 Å, and lies 1.2 Å off the site, and one Cu atom has moved 1.0 Å away from the defect's site.", "At a charge of 0 a carrier has a wide orbital, which in so small a cell gains up to 0.12 eV too much by exchange with itself, so it may be bound that much less.", "No run was made at a negative charge, since the search stops where PBEsol shows no level of the defect's own for more electrons, so such a state isn't ruled out."], "on_the_method": {"known_error": "This sort of defect wasn't checked systematically, but donors' levels deeper than 0.1 eV were 0.3 eV from measured ones on average, and anion vacancies' 0.5 eV."}}, "run_times": {"this_property": ["Our DFT code, r²SCAN single point (24 atoms, 36 k-points): 33 s on 4 vCPUs (AMD EPYC).", "Our DFT code, HSE06 single point with band energies (24 atoms, 45 k-points, bands at 2 k-points): 3.8 min on 32 vCPUs (AMD EPYC).", "Our DFT code, r²SCAN single point with band energies (24 atoms, 45 k-points, bands at 4 k-points): 33 s on 4 vCPUs (AMD EPYC).", "Our DFT code, r²SCAN DFPT Γ-point phonons, permittivity and Born charges with their ground state (24 atoms, 45 k-points, further k-points of its own for the field's response): 3.3 min on 16 vCPUs (AMD EPYC).", "pydefect, finite-size charge corrections, 7 runs: 2 to 3 s each on 4 vCPUs, summing to 15 s.", "Its runs, timed or not, include those on the perfect crystal, and the semilocal search for the defect's structures."]}}